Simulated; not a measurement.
{"formula": "La2Ni3AgSn4", "space_group": "P-4m2", "property": "electric field gradients and quadrupole couplings", "method": {"name": "r²SCAN", "program": "our DFT code", "known_error": "In our tests on 74 crystals, 83 quadrupole couplings of various elements lay typically 10% from the measured ones, and within 25% four times in five, though small ones can be far off."}, "notes": ["The gradients are for atoms at rest. Vzz is the tensor's principal value of largest size. A coupling is the size of eQVzz/h, for the isotope's tabulated quadrupole moment Q (Stone, IAEA, INDC(NDS)-0833, 2021). A site's number counts its element's sites in the structure's order.", "Spin–orbit coupling is left out, which can move the gradients at and beside Sn. In our tests it moved some heavy elements' by next to nothing, and Bi's in Bi₂Se₃ by over half."], "caution": "Some of these results are doubtful; see the notes after them.", "values": {"sites": {"La": {"Vzz_1e21_V_per_m2": 4.18, "asymmetry": 0.3, "Vzz_axis": "along c", "isotope": "139La", "quadrupole_coupling_size_MHz": 20.8, "highest_NQR_line_MHz": 4.43}, "Ni1": {"Vzz_1e21_V_per_m2": -0.32, "asymmetry": 0.0, "isotope": "61Ni", "quadrupole_coupling_size_MHz": 1.26, "highest_NQR_line_MHz": 0.632}, "Ni2": {"Vzz_1e21_V_per_m2": -1.52, "asymmetry": 0.05, "isotope": "61Ni", "quadrupole_coupling_size_MHz": 5.96, "highest_NQR_line_MHz": 2.98}, "Ag": {"Vzz_1e21_V_per_m2": -1.29, "asymmetry": 0.0}, "Sn1": {"Vzz_1e21_V_per_m2": -12.4, "asymmetry": 0.0}, "Sn2": {"Vzz_1e21_V_per_m2": -12.6, "asymmetry": 0.0}, "Sn3": {"Vzz_1e21_V_per_m2": -2.14, "asymmetry": 0.07}}}, "structure": {"cell": {"a": 4.504, "c": 10.467}, "sites": [["La", "2g", 0, 0.5, 0.2492], ["Ni", "1a", 0, 0, 0], ["Ni", "2g", 0, 0.5, 0.6199], ["Ag", "1b", 0.5, 0.5, 0], ["Sn", "1c", 0.5, 0.5, 0.5], ["Sn", "1d", 0, 0, 0.5], ["Sn", "2g", 0, 0.5, 0.8604]], "relaxed_in": "r²SCAN", "starting_structure": "a calculated one from the Alexandria database"}, "ground_state": {"method": "r²SCAN", "program": "our DFT code", "energy_above_hull_meV_per_atom": 34, "magnetic_order": "none"}, "notes_on_the_results": {"notes": ["The gradient at Ni1 and Ni2 is less sure than the known error says. In our repeats of gradients over 0.3 × 10²¹ V/m² that passed our other checks, our DFT code's and VASP's sizes differed by over a quarter at 17 of 48 sites of Ni and 12 of 44 of Ir, against 4% of all others.", "At Ni1, Ni2, Ag, Sn1, Sn2 and Sn3, a coarser mesh of k-points may change the gradient by up to a quarter, or by 0.04 × 10²¹ V/m² where it is small."]}, "run_times": {"this_property": ["Our DFT code, r²SCAN single point with electric field gradients (10 atoms, 1,960 k-points): 43 s on 16 vCPUs (AMD EPYC).", "Our DFT code, r²SCAN single point with electric field gradients (10 atoms, 864 k-points): 84 s on 4 vCPUs (AMD EPYC).", "Together these used 17 vCPU-minutes."]}}